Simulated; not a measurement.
{"formula": "GaAlSb2", "space_group": "P-4m2", "property": "a dopant's or impurity's charge states, levels and formation energy", "of": {"defect": "Zr on Al's site"}, "series": ["Guests on Al's site in GaAlSb2 (P-4m2)", "Zr on Al's site in different crystals"], "results": {"r²SCAN+rVV10": {"method": {"name": "r²SCAN+rVV10 supercell at one k-point, searched from several starting structures in PBEsol, corrected for its size, and set against HSE06's band edges, with the energies of the states that are stable or nearly so from a larger supercell of 96 atoms at four k-points", "program": "VASP 6.6.1 for the supercells and the alignment of the band edges, and our DFT code for the host's permittivities, gap in HSE06 and competing phases, with our own scripts for the search, the relaxations and the size correction", "known_error": "As it's run here, against 33 measured levels of 4d and 5d metals on a site (21 in Si or Ge), this method was 0.18 eV off on average, or 14% of the gap (35% at worst), and mostly too high, where guessing mid-gap is 26% off. Any that it didn't find in the gap (5) count as at its edge. That passed our mark. As it's run here, 16 levels of single donors were 0.12 eV from measured ones on average, or 39% of their mean depth. It gave no value for 4 more, which may be the harder ones. The tests of the method as it's run here weren't blind: the calculation, and our rules for which values count, were refined after results on those cases had been seen, though nothing was fitted to them. With earlier builds and no larger supercell, a blind test missed our pass mark on 20 donors, whose depths were 0.15 eV from measured ones on average (75% of the mean depth). Formation energies were checked only for 8 interstitial 3d metals in Si, and were 0.43 eV (16%) from measured ones on average, and mostly too low.", "formation_energies": "They are VASP's, all lowered by 0.01 eV, which is our DFT code's difference from it on single points at a charge of +1, each with its own elements. That is because VASP's PAW files here are lighter."}, "values": {"host_band_gap_in_HSE06_eV": 1.09, "stable_charges": [1, 0], "transition_levels": [{"charges": "+1/0", "above_valence_band_eV": 0.67, "below_conduction_band_eV": 0.43}], "formation_energy_with_fermi_level_at_valence_band_top_eV": {"+1": 1.98, "0": 2.64, "-1": 3.83, "-2": 5.78}, "formation_energy_with_fermi_level_in_mid_gap_eV": 2.52, "growth_for_these_energies": {"favours_the_defect": "most", "chemical_potentials_from_elements_at_0_K_eV": {"Zr": -1.65, "Al": -0.26}, "in_equilibrium_with": ["solid GaSb from the Materials Project", "solid AlSb from the Materials Project", "solid Zr₂GaSb₃ (structure by analogy)"]}, "unpaired_electrons": {"+1": 0, "0": 1}, "capture_of_a_carrier": {"check_of_the_relaxation_energy": {"method": "r²SCAN+rVV10 in VASP, on its own structures, corrected for each cell's size", "in_the_first_supercell_at_one_k_point_eV": 0.06, "in_96_atoms_with_four_k_points_eV": 0.05}, "charge_before": 0, "captures": "hole", "zero_phonon_line_eV": 0.66, "relaxation_energy_eV": 0.06, "mean_phonon_energy_meV": null, "huang_rhys_factor": null, "classical_barrier_to_nonradiative_capture_eV": null, "emission_peak_if_radiative_eV": 0.61, "emission_width_at_300_K_eV": 0.13}}, "bader_charges": {"method": "Bader's partition of r²SCAN+rVV10's density in our DFT code, on VASP's structures and spins, in units of e. They are usually much smaller than formal charges.", "by_the_cell's_charge": {"+1": {"guest": 1.57, "atom_that_it_replaces": 1.84, "nearest_neighbours": [{"element": "Sb", "count": 4, "mean_charge": -1.01, "in_the_perfect_crystal": -1.12}]}, "0": {"guest": 1.42, "atom_that_it_replaces": 1.84, "nearest_neighbours": [{"element": "Sb", "count": 4, "mean_charge": -1.02, "in_the_perfect_crystal": -1.12}]}}}, "second_code": {"method": "Our DFT code repeated the stable states in r²SCAN+rVV10 as single points on VASP's structures and spins, with its own PAW files and its own energies of the elements. It then searched each for a lower electronic state, with the spin free and the atoms held. The structures, the band edges, any change in a larger supercell and any hydrogen-like estimate are taken from the first calculation, so those aren't checked.", "levels_above_valence_band": {"(+1/0)": {"VASP_eV": 0.67, "dft_eV": 0.68, "difference_as_percent_of_the_gap": 0.9}}, "formation_energy_from_the_elements_in_mid_gap": {"VASP_eV": 1.15, "dft_eV": 1.13, "difference_as_percent": -1.2}, "search_by_charge": {"+1": "It found no state more than 0.05 eV lower.", "0": "It found no state more than 0.05 eV lower."}}, "g0w0": {"method": "Our DFT code ran G₀W₀ from r²SCAN, without spin–orbit coupling, on the host's own cell, with a k-mesh of 5×5×3, and on the defect's closed shells, with the supercell's 48 sites and one k-point. A closed shell's quasiparticle gives the level with the atoms held, and our own code corrects that for the cell's size, taking its charge as a point. VASP's energy of the relaxation that follows is added where an electron leaves, and subtracted where one arrives. A level that takes several electrons at once is the mean of its steps. These levels weren't converged in the cell's size or checked against measurements, and a d or f level can depend strongly on the functional from which G₀W₀ starts.", "host's_gap_eV": 1.2, "levels": {"(+1/0)": {"r²SCAN+rVV10's_level_as_percent_of_HSE06's_gap": 61, "G₀W₀'s_level_above_its_valence_band_eV": 0.82, "as_percent_of_its_gap": 68, "steps": [{"from_charge": 1, "to_charge": 0, "G₀W₀'s_level_with_the_atoms_held_eV": 0.88, "r²SCAN+rVV10's_relaxation_energy_eV": 0.06, "change_in_a_larger_supercell_eV": -0.01}]}}}}, "HSE06": {"method": {"name": "HSE06 supercell at one k-point, with the atoms relaxed from where r²SCAN+rVV10 left them after a search in PBEsol, and corrected for its size, with r²SCAN+rVV10's changes of energy in a larger supercell of 96 atoms at four k-points", "program": "Our DFT code, after the semilocal runs in VASP 6.6.1, with our own scripts for the search, the relaxations and the size correction", "known_error": "As it's run here, against 33 measured levels of 4d and 5d metals on a site (21 in Si or Ge), this method was 0.12 eV off on average, or 10% of the gap (32% at worst), and mostly too high, where guessing mid-gap is 26% off. Any that it didn't find in the gap (6) count as at its edge. That passed our mark. As it's run here, 19 levels of single donors were 0.10 eV from measured ones on average, or 32% of their mean depth. It gave no value for 1 more, which may be the harder ones. The tests of the method as it's run here weren't blind: the calculation, and our rules for which values count, were refined after results on those cases had been seen, though nothing was fitted to them. With an earlier build of VASP, no larger supercell and the atoms held, a blind test missed our pass mark on 20 donors, whose depths were 0.13 eV from measured ones on average (59% of the mean depth)."}, "values": {"host_band_gap_eV": 1.09, "stable_charges": [1, 0], "transition_levels": [{"charges": "+1/0", "above_valence_band_eV": 0.58, "below_conduction_band_eV": 0.51}], "capture_of_a_carrier": {"check_of_the_relaxation_energy": {"method": "r²SCAN+rVV10 in VASP, on its own structures, corrected for each cell's size", "in_the_first_supercell_at_one_k_point_eV": 0.06, "in_96_atoms_with_four_k_points_eV": 0.05}, "charge_before": 0, "captures": "hole", "zero_phonon_line_eV": 0.58, "relaxation_energy_eV": 0.07, "mean_phonon_energy_meV": null, "huang_rhys_factor": null, "classical_barrier_to_nonradiative_capture_eV": null, "emission_peak_if_radiative_eV": 0.52, "emission_width_at_300_K_eV": 0.14}}}, "DD-RSH-CAM": {"method": {"name": "DD-RSH-CAM supercell at one k-point, with the atoms relaxed from where r²SCAN+rVV10 left them after a search in PBEsol, and corrected for its size, with r²SCAN+rVV10's changes of energy in a larger supercell of 96 atoms at four k-points", "program": "Our DFT code, after the semilocal runs in VASP 6.6.1, with our own scripts for the search, the relaxations and the size correction", "known_error": "As it's run here, against 31 measured levels of 4d and 5d metals on a site (21 in Si or Ge), this method was 0.17 eV off on average, or 13% of the gap (32% at worst), and mostly too high, where guessing mid-gap is 25% off. Any that it didn't find in the gap (6) count as at its edge. That passed our mark. It gave no value for 2 more. As it's run here, 20 levels of single donors were 0.15 eV from measured ones on average, or 50% of their mean depth, and mostly too deep. The tests of the method as it's run here weren't blind: the calculation, and our rules for which values count, were refined after results on those cases had been seen, though nothing was fitted to them. With an earlier build of VASP, no larger supercell and the atoms held, a blind test missed our pass mark on 17 donors, whose depths were 0.19 eV from measured ones on average (79% of the mean depth)."}, "values": {"host_band_gap_eV": 1.16, "stable_charges": [1, 0], "transition_levels": [{"charges": "+1/0", "above_valence_band_eV": 0.61, "below_conduction_band_eV": 0.55}], "capture_of_a_carrier": {"check_of_the_relaxation_energy": {"method": "r²SCAN+rVV10 in VASP, on its own structures, corrected for each cell's size", "in_the_first_supercell_at_one_k_point_eV": 0.06, "in_96_atoms_with_four_k_points_eV": 0.05}, "charge_before": 0, "captures": "hole", "zero_phonon_line_eV": 0.61, "relaxation_energy_eV": 0.07, "mean_phonon_energy_meV": null, "huang_rhys_factor": null, "classical_barrier_to_nonradiative_capture_eV": null, "emission_peak_if_radiative_eV": 0.55, "emission_width_at_300_K_eV": 0.14}}}}, "agreement": "The functionals r²SCAN+rVV10, HSE06 and DD-RSH-CAM agree that this defect can turn positive (a donor level), and that it is stable at a charge of +1 and 0. A level counts here however deep it is, and needn't dope the crystal. The one level that can be compared is (+1/0): r²SCAN+rVV10, HSE06 and DD-RSH-CAM put it 61%, 53% and 53% of the way up their gaps, and differ by 8% of the gap. These results aren't independent: the hybrids start from r²SCAN+rVV10's structures and spins, or from each other's, and try no other charge, and r²SCAN+rVV10 takes HSE06's band edges.", "formation_energy_from_the_elements_in_mid_gap": {"about": "The guest comes from its element at 0 K, and any atom that it replaces returns to its own, so no compound limits their chemical potentials. The Fermi level is in the middle of HSE06's gap, and each method has its own lowest charge there. The elements have r²SCAN's structures and magnetic orders in each method, but for weak moments and moves worth under 0.05 eV, and any change that r²SCAN found in a larger supercell is added in each. Unless it's noted otherwise, the r²SCAN and rev-vdW-DF2 values are VASP's, shifted by our DFT code's difference from it on single points in r²SCAN. The HSE06 value comes from the same code and supercells as its levels, with no dispersion forces. The rev-vdW-DF2 value comes from single points in VASP on r²SCAN's structures and spins, at each charge within 0.5 eV of the lowest in r²SCAN. HSE06's and rev-vdW-DF2's formation energies haven't been checked against measurements. HSE06's value rests on elemental Zr, and a hybrid is poorly suited to a metal with partly filled d bands.", "r²SCAN+rVV10": {"program": "VASP, shifted towards our DFT code", "charge": 1, "energy_eV": 1.13}, "HSE06": {"program": "our DFT code", "charge": 1, "energy_eV": 1.34, "by_charge_with_fermi_level_at_valence_band_top_eV": {"+1": 0.79, "0": 1.38}}, "rev-vdW-DF2": {"program": "VASP, shifted towards our DFT code", "charge": 1, "energy_eV": 1.38}, "agreement": {"on_the_sign": "they agree", "spread_eV": 0.25, "spread_as_percent_of_the_mean_size": 19}}, "explaining_quantities": {"about": "These are for the first supercell, and the charges that came out stable, except those whose energy is only an estimate. Each functional relaxes from the last one's structure, and stops once it's predicted to gain under 8 meV more (16 in r²SCAN, after its first step), so distances may be a few hundredths of an Å off its own minimum, or still the last one's. One k-point can split bonds that should be equal, by as much as 6% for a soft centre in a narrow gap, and so a splitting of that size doesn't show a real distortion. A guest's move off its site may be false too. Orbitals are Kohn–Sham ones at the supercell's one k-point, which misses the band edges, and count from that functional's own valence-band top with no correction for the cell's charge, so they aren't transition levels. The nearest atoms needn't all be bonded.", "host_band_edges_on_r²SCAN+rVV10's_structure_with_the_mean_potentials_aligned": {"r²SCAN+rVV10": {"valence_band_top_eV": 0.0, "conduction_band_bottom_eV": 0.73}, "HSE06": {"valence_band_top_eV": -0.23, "conduction_band_bottom_eV": 0.86}}, "host_static_permittivity_in_r²SCAN_principal_values": [13.6, 13.6, 13.6], "r²SCAN+rVV10": {"moments_and_shares": "within VASP's atomic spheres", "nearest_atoms_of_the_replaced_atom_Å": {"Sb": [2.66, 2.66, 2.66, 2.66]}, "by_charge": {"+1": {"nearest_atoms_Å": {"Sb": [2.81, 2.81, 2.81, 2.82]}, "guest_off_its_site_Å": 0.04, "largest_move_of_a_host_atom_Å": 0.19, "the_cell's_moment_μB": 0, "highest_filled_orbital": {"eV": -0.32, "percent_on_the_guest": 6}, "lowest_empty_orbital": {"eV": 0.68, "percent_on_the_guest": 68}}, "0": {"nearest_atoms_Å": {"Sb": [2.81, 2.81, 2.82, 2.82]}, "guest_off_its_site_Å": 0.06, "largest_move_of_a_host_atom_Å": 0.2, "the_cell's_moment_μB": 1, "moment_on_the_guest_μB": 0.53, "highest_filled_orbital": {"eV": 0.46, "percent_on_the_guest": 70}, "lowest_empty_orbital": {"eV": 0.95, "percent_on_the_guest": 68}}}}, "HSE06": {"moments_and_shares": "Hirshfeld's and Voronoi's, in our DFT code", "nearest_atoms_of_the_replaced_atom_Å": {"Sb": [2.65, 2.65, 2.66, 2.66]}, "by_charge": {"+1": {"nearest_atoms_Å": {"Sb": [2.79, 2.79, 2.79, 2.79]}, "guest_off_its_site_Å": 0.05, "largest_move_of_a_host_atom_Å": 0.17, "the_cell's_moment_μB": 0, "highest_filled_orbital": {"eV": -0.35, "percent_on_the_guest": 4}, "lowest_empty_orbital": {"eV": 1.08, "percent_on_the_guest": 47}}, "0": {"no_atom_moved_in_this_functional": true, "nearest_atoms_Å": {"Sb": [2.81, 2.81, 2.81, 2.81]}, "guest_off_its_site_Å": 0.06, "largest_move_of_a_host_atom_Å": 0.2, "the_cell's_moment_μB": 1, "moment_on_the_guest_μB": 0.7, "highest_filled_orbital": {"eV": 0.35, "percent_on_the_guest": 54}, "lowest_empty_orbital": {"eV": 1.41, "percent_on_the_guest": 43}}}}, "DD-RSH-CAM": {"moments_and_shares": "Hirshfeld's and Voronoi's, in our DFT code", "nearest_atoms_of_the_replaced_atom_Å": {"Sb": [2.65, 2.65, 2.65, 2.65]}, "by_charge": {"+1": {"nearest_atoms_Å": {"Sb": [2.78, 2.79, 2.79, 2.79]}, "guest_off_its_site_Å": 0.05, "largest_move_of_a_host_atom_Å": 0.18, "the_cell's_moment_μB": 0, "highest_filled_orbital": {"eV": -0.34, "percent_on_the_guest": 4}, "lowest_empty_orbital": {"eV": 1.1, "percent_on_the_guest": 46}}, "0": {"nearest_atoms_Å": {"Sb": [2.81, 2.81, 2.82, 2.82]}, "guest_off_its_site_Å": 0.05, "largest_move_of_a_host_atom_Å": 0.21, "the_cell's_moment_μB": 1, "moment_on_the_guest_μB": 0.7, "highest_filled_orbital": {"eV": 0.36, "percent_on_the_guest": 54}, "lowest_empty_orbital": {"eV": 1.4, "percent_on_the_guest": 44}}}}}, "structure": {"host": {"relaxed_in": "r²SCAN+rVV10", "relaxed_by": "our DFT code", "cell": {"a": 4.338, "c": 6.129}, "sites": [["Ga", "1a", 0, 0, 0], ["Al", "1c", 0.5, 0.5, 0.5], ["Sb", "2g", 0, 0.5, 0.2487]], "starting_structure": "an ordered model of a disordered alloy, made by putting other elements into a structure from the Materials Project or the Crystallography Open Database and relaxing it with the learned potential PET-OMat"}, "defect_in_r²SCAN+rVV10": {"supercell_vectors_Å": [[-4.338, -8.677, -6.129], [4.338, -8.677, 6.129], [-8.677, 4.338, 6.129]], "the_16_nearest_atoms_from_the_guest_by_charge_Å": {"+1": [["Sb", 2.25, -0.02, -1.68], ["Sb", 0.0, 2.3, 1.61], ["Sb", 0.0, -2.31, 1.6], ["Sb", -2.27, -0.02, -1.67], ["Al", 0.01, 4.35, -0.07], ["Al", 4.35, -0.02, -0.01], ["Ga", -2.22, 2.17, 3.07], ["Al", -4.37, -0.03, -0.04], ["Ga", 2.23, 2.18, 3.07], ["Al", 0.02, -4.38, -0.07], ["Ga", 2.22, -2.2, 3.07], ["Ga", -2.23, -2.2, 3.08], ["Ga", -2.18, 2.2, -3.16], ["Ga", 2.19, 2.2, -3.16], ["Ga", 2.17, -2.24, -3.15], ["Ga", -2.18, -2.23, -3.15]], "0": [["Sb", 0.03, 2.29, 1.63], ["Sb", 0.03, -2.3, 1.61], ["Sb", -2.25, -0.03, -1.7], ["Sb", 2.26, -0.04, -1.69], ["Al", 0.03, 4.32, -0.06], ["Al", -4.33, -0.04, -0.06], ["Al", 4.34, -0.02, -0.02], ["Ga", -2.18, 2.18, 3.08], ["Al", 0.04, -4.36, -0.05], ["Ga", -2.17, -2.23, 3.08], ["Ga", 2.23, 2.19, 3.08], ["Ga", 2.22, -2.22, 3.07], ["Ga", -2.17, 2.17, -3.16], ["Ga", 2.21, 2.15, -3.17], ["Ga", -2.17, -2.23, -3.16], ["Ga", 2.21, -2.22, -3.16]]}}}, "notes": {"on all the methods": ["Charges from +1 to −3 were calculated, in a supercell of 48 atoms whose images lie 11.5 Å apart. There, at one mean-value k-point, away from Γ, VASP relaxed 30 defect structures with PBEsol, and then, with r²SCAN+rVV10, the best at each charge that the defect held. A relaxation stops, often at its first step in the second functional, once it is predicted to gain under 4 meV more in the first or 8 meV in the second (16 after its first step), and that gain is counted. One that runs out of steps may have up to 50 meV left. The size correction (after Kumagai and Oba) uses a static permittivity of 13.6. Of the structures in PBEsol, 12 began from random distortions, at charges of +1, 0 and −1. Where PBEsol left other forms near the best there, the lowest few were relaxed in r²SCAN+rVV10 too. That stage found no clearly lower state that is counted. Since the first supercell's size can decide between close structures, one more of them, at a charge of +1, was relaxed in r²SCAN+rVV10 in a larger one too. No clearly lower state came of that.", "Only the nearest neighbours are listed, so longer bonds may be left out.", "Every value leaves out spin–orbit coupling, which in r²SCAN+rVV10 narrows the host's gap by 0.21 eV (28%).", "The host was relaxed with its symmetry kept. On a coarser k-mesh that both codes took, VASP's gap with the supercell's PAW files differs from our DFT code's in HSE06 by +0.032 eV (+2.9%), and in DD-RSH-CAM by +0.132 eV (+11.2%). The conduction-band bottom is set by our DFT code's gap, so depths below it from VASP's cells would change by as much against VASP's own.", "DD-RSH-CAM's share of exact exchange comes from the electronic permittivity in r²SCAN, and wasn't made self-consistent. Fitted to the screening in the random-phase approximation on r²SCAN's bands, its inverse range is 1.15 Å⁻¹.", "The search can still miss a lower structure. In 91 settled defects of a random sample, twelve further random starting structures at each charge that they held lowered the least energy at some Fermi level by over 0.1 eV in 11, in r²SCAN's first supercell. The median of those falls was 0.4 eV (17% of the gap), and the largest 1.9 eV. Counting unstable charges too, 27 of 424 states fell by over 0.1 eV. This record's values include no such further random structures.", "To scale any error here, 0.1 eV is 9.1% of this crystal's gap in HSE06. The tests and other runs of ours that the methods' notes cite mostly used earlier builds of the programs."], "on r²SCAN+rVV10": ["Aligned by the mean electrostatic potential, HSE06's valence-band top lies 0.23 eV below r²SCAN+rVV10's, and its conduction-band bottom 0.13 eV above r²SCAN+rVV10's, whose gap is 0.73 eV with the supercell's settings. Unless it is said below, a deep level stays put while those edges move, so its depth changes by that edge's shift.", "With r²SCAN+rVV10, VASP also relaxed the states that are stable or nearly so in a larger supercell, of 96 atoms whose images lie 15.0 Å apart, and corrected them likewise. That changed their energies by +0.08 eV at +1, +0.08 eV at 0, +0.05 eV at 0 with the electron trapped and +0.07 eV at −1. In that cell they and the perfect crystal were last relaxed with four k-points in place of one, which by itself changed their energies by up to 0.07 eV, except that a state with a trapped or a widely spread carrier kept one, and takes that change from a state without it. The results include those changes, while the structures and the relaxation that follows a capture are the first cell's. Any other charge takes the change of the nearest one that was repeated without a trapped carrier. Counting from the valence-band top, the first cell alone gave (+1/0) at 0.67 eV.", "No negative state was found to be stable in the gap (though the crossing (0/−1) lies only 0.10 eV inside the conduction band).", "At a charge of +1, it has 4 Sb at 2.81 Å, where Al had 4 Sb at 2.66 Å. At a charge of 0, with one unpaired electron and 76% of the atoms' spin on one Zr, it has 4 Sb at 2.81 Å, where Al had 4 Sb at 2.66 Å.", "These energies put the crystal 4 meV per atom above its competing phases of other formulas, which is within the functional's error, so it is taken as level with them, which narrows the chemical potentials' range or fixes them.", "At a charge of 0 the defect can capture a hole from the valence-band top, which frees 0.66 eV. The atoms then move, by 1.3 amu^½ Å in mass-weighted distance, and give 0.06 eV to phonons, so the emission peaks at 0.61 eV. They relax too little within the cell for the phonons' energy to be told from noise, but by a classical estimate the band is 0.13 eV wide at half its height at 300 K. As it came, that energy is 24 meV, for a Huang–Rhys factor of 2.3, which is only for information. The two states' parabolas cross 1.7 eV up, which is the classical barrier to capture without light. Any error in HSE06's gap passes into these energies. This isn't the light of a transition within Zr's own d or f shells, which wasn't calculated. With so little relaxation the barrier can't be told from noise either. In our tests of an earlier version of this method in GaN, emission peaks were 0.15 to 0.9 eV too low, or 4 to 26% of its gap.", "Where Zr has a partly filled d or f shell, its levels are less sure, since r²SCAN misplaces such a shell.", "With the Fermi level at the valence-band top, the formation energy is 7.76 eV at a charge of −3. By these runs that charge is never stable, and in a larger cell the defect may not keep it.", "The chemical potentials rest on energies at 0 K in r²SCAN+rVV10, by our DFT code, of the elements, the host and any competing phases, each relaxed within its symmetry and searched for lower magnetic states in small cells. Those phases were picked from lists of known and predicted crystals by earlier calculations and learned potentials' estimates, so one may have been missed. Unmeasured cells that seem to be only the host with a little of the guest weren't counted.", "The formation energy depends only on the difference between the two chemical potentials, and other pairs may give the same.", "The potentials depend on a compound of which our lists have no measured structure. If it isn't really so stable, the defect would usually cost less."], "on HSE06": ["Our DFT code then relaxed the perfect cell and six of the defect's structures in HSE06, on the same lattice but without dispersion forces. The perfect cell's atoms moved by up to 0.01 Å, which gained 0.00 eV, and the defect's structures were given the same moves beforehand. The valence-band top and the gap of 1.09 eV are HSE06's by our DFT code for the crystal's own cell, whose atoms were relaxed likewise, but on a k-mesh and with its symmetry kept. That hardly changed the gap.", "At each structure's end our DFT code searched for a lower electronic state, with the net spin free. The atoms were held in that search, so it can miss a state that is lower only once they have moved. At a charge of −3 it found a state 0.04 eV lower, with a net moment of 0.0 μB, which isn't counted, since a carrier is in a band or a wide orbital there, which gains too much by exchange with itself in so small a cell.", "With r²SCAN+rVV10, VASP also relaxed the states that are stable or nearly so in a larger supercell, of 96 atoms whose images lie 15.0 Å apart, and corrected them likewise. That changed their energies by +0.08 eV at +1, +0.08 eV at 0 and +0.07 eV at −1. In that cell they and the perfect crystal were last relaxed with four k-points in place of one, which by itself changed their energies by up to 0.07 eV, except that a state with a trapped or a widely spread carrier kept one, and takes that change from a state without it. HSE06 wasn't run in that cell, and its energies at those charges are given the same changes. Any other charge takes the change of the nearest one that was repeated without a trapped carrier. Where its own electron is spread and not trapped, that state takes the change of the one without it.", "As the Fermi level rises through the gap, the defect's charge goes from +1 to 0. (+1/0) lies 0.58 eV above the valence-band top and 0.51 eV below the conduction-band bottom. No negative state was found to be stable in the gap (though the crossing (0/−1) lies only 0.11 eV inside the conduction band).", "Counting from the valence-band top, the study from r²SCAN+rVV10's energies, in the same gap, has (+1/0) at 0.66 eV.", "At a charge of +1, it has 4 Sb at 2.79 Å, where Al had 4 Sb at 2.66 Å. At a charge of 0, with one unpaired electron and 70% of the atoms' spin on one Zr, it has 4 Sb at 2.81 Å, where Al had 4 Sb at 2.66 Å.", "The defect's own relaxation in HSE06 gained 0.00 eV at +1, 0.00 eV at 0, 0.00 eV at −1, 0.01 eV at −2 and 0.01 eV at −3.", "At a charge of 0 the defect can capture a hole from the valence-band top, which frees 0.58 eV. The atoms then move, by 1.4 amu^½ Å in mass-weighted distance, and give 0.07 eV to phonons, so the emission peaks at 0.52 eV. Of that relaxation, 0.02 eV is the correction for the cell's size, mostly for the ions' polarisation beyond it. The motion and its forces are only those within the cell. They relax too little within the cell for the phonons' energy to be told from noise, but by a classical estimate the band is 0.14 eV wide at half its height at 300 K. As it came, that energy is 24 meV, for a Huang–Rhys factor of 2.7, which is only for information. The two states' parabolas cross 1.0 eV up, which is the classical barrier to capture without light. Any error in HSE06's gap passes into these energies. This isn't the light of a transition within Zr's own d or f shells, which wasn't calculated. With so little relaxation the barrier can't be told from noise either. This hybrid's light, as it's calculated here, wasn't checked against measurement.", "Where Zr has a partly filled d or f shell, its levels are less sure, since its starting structures and spins come from semilocal functionals, and a hybrid too can misplace such a shell."], "on DD-RSH-CAM": ["Our DFT code then relaxed the perfect cell and six of the defect's structures in DD-RSH-CAM, on the same lattice but without dispersion forces. The perfect cell's atoms moved by up to 0.02 Å, which gained 0.02 eV, and the defect's structures were given the same moves beforehand. The valence-band top and the gap of 1.16 eV are DD-RSH-CAM's by our DFT code for the crystal's own cell, whose atoms were relaxed likewise, but on a k-mesh and with its symmetry kept. That narrowed the gap by 0.01 eV. DD-RSH-CAM's share of exact exchange falls from 100% at short range to 8% at long range, which is the inverse of the crystal's electronic permittivity, and is half way between at 0.4 Å.", "At each structure's end our DFT code searched for a lower electronic state, with the net spin free. The atoms were held in that search, so it can miss a state that is lower only once they have moved. At a charge of −3 it found a state 0.03 eV lower, with a net moment of 0.0 μB, which isn't counted, since a carrier is in a band or a wide orbital there, which gains too much by exchange with itself in so small a cell.", "With r²SCAN+rVV10, VASP also relaxed the states that are stable or nearly so in a larger supercell, of 96 atoms whose images lie 15.0 Å apart, and corrected them likewise. That changed their energies by +0.08 eV at +1, +0.08 eV at 0 and +0.07 eV at −1. In that cell they and the perfect crystal were last relaxed with four k-points in place of one, which by itself changed their energies by up to 0.07 eV, except that a state with a trapped or a widely spread carrier kept one, and takes that change from a state without it. DD-RSH-CAM wasn't run in that cell, and its energies at those charges are given the same changes. Any other charge takes the change of the nearest one that was repeated without a trapped carrier. Where its own electron is spread and not trapped, that state takes the change of the one without it.", "As the Fermi level rises through the gap, the defect's charge goes from +1 to 0. (+1/0) lies 0.61 eV above the valence-band top and 0.55 eV below the conduction-band bottom. No negative state was found to be stable in the gap (though the crossing (0/−1) lies only 0.02 eV inside the conduction band).", "Counting from the valence-band top, the study from r²SCAN+rVV10's energies, in HSE06's gap of 1.1 eV, has (+1/0) at 0.66 eV. That puts (+1/0) 0.43 eV below HSE06's conduction-band bottom.", "At a charge of +1, it has 4 Sb at 2.79 Å, where Al had 4 Sb at 2.65 Å. At a charge of 0, with one unpaired electron and 70% of the atoms' spin on one Zr, it has 4 Sb at 2.81 Å, where Al had 4 Sb at 2.65 Å.", "The defect's own relaxation in DD-RSH-CAM gained 0.00 eV at +1, 0.01 eV at 0, 0.01 eV at −1, 0.01 eV at −2 and 0.01 eV at −3.", "At a charge of 0 the defect can capture a hole from the valence-band top, which frees 0.61 eV. The atoms then move, by 1.4 amu^½ Å in mass-weighted distance, and give 0.07 eV to phonons, so the emission peaks at 0.55 eV. Of that relaxation, 0.02 eV is the correction for the cell's size, mostly for the ions' polarisation beyond it. The motion and its forces are only those within the cell. They relax too little within the cell for the phonons' energy to be told from noise, but by a classical estimate the band is 0.14 eV wide at half its height at 300 K. As it came, that energy is 25 meV, for a Huang–Rhys factor of 2.7, which is only for information. The two states' parabolas cross 1.1 eV up, which is the classical barrier to capture without light. Any error in DD-RSH-CAM's gap passes into these energies. This isn't the light of a transition within Zr's own d or f shells, which wasn't calculated. With so little relaxation the barrier can't be told from noise either. This hybrid's light, as it's calculated here, wasn't checked against measurement.", "Where Zr has a partly filled d or f shell, its levels are less sure, since its starting structures and spins come from semilocal functionals, and a hybrid too can misplace such a shell."]}, "run_times": ["HSE06 single point, with a search for lower states, in our DFT code, 2 runs (48 atoms): 75 to 128 s each on 8 vCPUs (AMD EPYC, Intel Xeon).", "HSE06 relaxation, with a search for lower states, in our DFT code, 7 runs (48 atoms): 73 to 880 s each on 8 vCPUs (AMD EPYC, Intel Xeon).", "HSE06 band edges of the host in our DFT code (4 atoms): 7 s on 16 vCPUs (AMD EPYC).", "HSE06 relaxation of the host's own cell in our DFT code (4 atoms): 20 s on 8 vCPUs (Intel Xeon).", "HSE06 band edges of the host in our DFT code (4 atoms): 28 s on 8 vCPUs (Intel Xeon).", "DD-RSH-CAM single point, with a search for lower states, in our DFT code, 2 runs (48 atoms): 111 to 149 s each on 8 vCPUs (AMD EPYC, Intel Xeon).", "DD-RSH-CAM relaxation, with a search for lower states, in our DFT code, 7 runs (48 atoms): 109 to 1,215 s each on 8 vCPUs (AMD EPYC, Intel Xeon).", "DD-RSH-CAM band edges of the host in our DFT code (4 atoms): 7 s on 16 vCPUs (AMD EPYC).", "DD-RSH-CAM relaxation of the host's own cell in our DFT code (4 atoms): 11 s on 8 vCPUs (AMD EPYC).", "DD-RSH-CAM band edges of the host in our DFT code (4 atoms): 43 s on 8 vCPUs (Intel Xeon).", "HSE06 single point of a reference in our DFT code, 2 runs (1 to 2 atoms): 11 to 18 s each on 8 vCPUs (AMD EPYC).", "r²SCAN+rVV10 single point, with a search for lower states, in our DFT code, 3 runs (48 atoms): 51 to 324 s each on 8 vCPUs (AMD EPYC, Intel Xeon).", "r²SCAN+rVV10 single point of a reference in our DFT code, 2 runs (1 to 2 atoms): 4 to 8 s each on 8 vCPUs (AMD EPYC).", "G₀W₀ of the host in our DFT code (4 atoms): 18 s on 16 vCPUs (Intel Xeon).", "G₀W₀ of a doped supercell in our DFT code (48 atoms): 53 s on 16 vCPUs (AMD EPYC)."]}